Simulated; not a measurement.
{"formula": "In6TeO12", "space_group": "R-3", "property": "point defect", "of": {"defect": "Mg on In's site"}, "method": {"name": "r²SCAN supercell at one k-point, searched from several starting structures in PBEsol, relaxed in VASP, given its energies by single points in our DFT code, corrected for its size, and set against HSE06's band edges", "program": "VASP 6.6.1 for the supercells' structures, with our DFT code for their energies, our DFT code for the band edges and the permittivity, and pydefect 0.10.1 for the correction", "known_error": "Twenty-four acceptors' levels were 0.26 eV from measured ones on average, and mostly too deep, and localised holes were up to 0.8 eV too deep; formation energies were 0.5 eV off for Schottky and Frenkel pairs, nearly all in halides, and a like calculation of neutral oxygen vacancies was 0.8 eV off. All those tests but the oxygen vacancies' had VASP's energies for the supercells, and not our DFT code's. The cells weren't relaxed again in our DFT code, which would usually change the energies only slightly. A capture's relaxation and emission peak are more sensitive to that."}, "notes": ["Charges from +3 to −1 were calculated, in a supercell of 76 atoms whose images lie 9.5 Å apart. There, at one mean-value k-point, away from Γ, VASP relaxed 15 defect structures with PBEsol, and then, with r²SCAN, the best at each charge that the defect held. A relaxation stops, often at its first step in the second functional, once it is predicted to gain under 4 meV more in the first or 8 meV in the second, and that gain is counted. One that runs out of steps may have up to 50 meV left. The size correction (after Kumagai and Oba) uses a static permittivity of 14.0 to 15.0 by axis.", "O₂ is taken as no richer than at 1000 K and 1 bar, and all else is at 0 K.", "The remaining notes are on the crystal's structure and ground state.", "The gap of an oxide of Zn, Cd, In or tetravalent Sn in r²SCAN is often half the real one."], "values": {"host_band_gap_eV": 2.87, "stable_charges": [2, 1, 0, -1], "transition_levels": [{"charges": "+2/+1", "above_valence_band_eV": null, "below_conduction_band_eV": null}, {"charges": "+1/0", "above_valence_band_eV": null, "below_conduction_band_eV": null}, {"charges": "0/-1", "above_valence_band_eV": null, "below_conduction_band_eV": null}], "formation_energy_with_fermi_level_at_valence_band_top_eV": {"+2": null, "+1": null, "0": 2.23, "-1": 3.21}, "formation_energy_with_fermi_level_in_mid_gap_eV": 1.78, "growth_for_these_energies": {"favours_the_defect": "most", "chemical_potentials_from_elements_at_0_K_eV": {"Mg": -5.03, "In": -2.98}, "in_equilibrium_with": ["O₂ gas at 1000 K and 1 bar", "solid In₂O₃ from the Materials Project", "solid In₂TeO₆ from the Materials Project", "solid Mg₃TeO₆ from the Materials Project"]}, "unpaired_electrons": {"+2": null, "+1": null, "0": 1, "-1": 0}, "capture_of_a_carrier": {"charge_before": 0, "captures": "electron", "zero_phonon_line_eV": 1.89, "relaxation_energy_eV": 0.96, "mean_phonon_energy_meV": 51, "huang_rhys_factor": 18.8, "classical_barrier_to_nonradiative_capture_eV": 0.23, "emission_peak_if_radiative_eV": 0.93, "emission_width_at_300_K_eV": 0.6}}, "structure": {"cell": {"a": 9.479, "c": 9.016}, "sites": [["In", "18f", 0.0361, 0.2507, 0.6447], ["Te", "3a", 0, 0, 0], ["O", "18f", 0.0221, 0.2207, 0.3962], ["O", "18f", 0.0272, 0.1839, 0.8842]], "relaxed_in": "r²SCAN", "starting_structure": "a calculated one from the Materials Project"}, "ground_state": {"method": "r²SCAN", "program": "our DFT code", "energy_above_hull_meV_per_atom": 4, "magnetic_order": "none"}, "notes_on_the_results": {"notes": ["Aligned by the mean electrostatic potential, HSE06's valence-band top lies 0.75 eV below r²SCAN's, and its conduction-band bottom 0.21 eV above r²SCAN's, whose gap is 1.90 eV with the supercell's settings. These values leave out spin–orbit coupling, which hardly changes the ground state's gap. Unless it is said below, a deep level stays put while those edges move, so its depth changes by that edge's shift.", "The formation energies and levels are from single points in our DFT code with r²SCAN, at the same k-point, on the structures that VASP relaxed: the perfect cell's and the defect's at charges of +2, +1, 0 and −1, and also as the trapped hole distorts it. The elements' energies are our DFT code's too, as the chemical potentials are. The structures, the spins, the orbitals that decide which states count and the relaxation that follows a capture are VASP's. So are r²SCAN's own gap and band edges above, and the energy by which the perfect crystal traps a carrier, which therefore compares only roughly with the energies here.", "At the level (0/−1) the hole is localised on a pair of O that were 2.71 Å apart. Its energy is taken from the orbital that it empties, in the distorted cell with that orbital filled, since r²SCAN would spread it out, and moves with the valence-band top from r²SCAN to HSE06.", "At a charge of −1, it has 6 O at 2.01 to 2.37 Å, where In had 6 O at 2.08 to 2.30 Å. At a charge of +1, it has 5 O at 1.95 to 2.38 Å, where In had 6 O at 2.08 to 2.30 Å (of which 1 O is now 2.53 Å away), and lies 0.3 Å off the site, and one O atom has moved 1.0 Å off its site, and two O have formed a bond of 1.54 Å. At a charge of +2, with one unpaired electron and 80% of the atoms' spin on two O, it has 5 O at 1.93 to 2.31 Å, where In had 6 O at 2.08 to 2.30 Å (of which 1 O is now 2.73 Å away), and lies 0.4 Å off the site, and one O atom has moved 1.2 Å off its site, and two O have formed a bond of 1.36 Å. At a charge of 0 the defect has the localised hole. It is shared by two O, which close from 2.71 to 2.49 Å and hold 49% and 23% of its orbital.", "These energies put the crystal 4 meV per atom above its competing phases of other formulas, which is within the functional's error, so it is taken as level with them, which narrows the chemical potentials' range or fixes them.", "At a charge of 0 the defect can capture an electron from the conduction-band bottom, which frees 1.89 eV. The atoms then move, by 3.2 amu^½ Å in mass-weighted distance, and give 0.96 eV to phonons, so the emission peaks at 0.93 eV. Of that relaxation, 0.30 eV is the correction for the cell's size, mostly for the ions' polarisation beyond it. The motion and its forces are only those within the cell. By the forces that set off that motion, the phonons' mean energy is 51 meV, and so the Huang–Rhys factor is 19. That makes the band 0.52 eV wide at half its height in the cold, and 0.60 eV at 300 K. The two states' parabolas cross 0.23 eV up, which is the classical barrier to capture without light. Any error in HSE06's gap passes into these energies. Stiff modes rule the phonons' mean energy, so the Huang–Rhys factor is a lower bound. In our tests in GaN, this method's emission peaks were 0.15 to 0.9 eV too low.", "By this method a hole also traps itself in the perfect crystal, by 0.43 eV, so no more than the rest of its depth binds it to the defect.", "The charges +1 and 0 are stable by 0.07 eV at most, which is within this method's error, so they may not all be stable. This Mg has no valence electron left to give once the defect's charge is −1, so at +1 the further holes are on the host's atoms. Only the nearest neighbours are listed, so longer bonds may be left out. HSE06 often makes so wide a gap too narrow, by a few tenths of an eV or, in the widest, by over 2 eV, so levels may lie further from one edge or both than is given, and one just inside the true gap may be missed. The edges' error also passes into the formation energies of charged states, and of those with a shallow or localised carrier.", "With two or more holes, this defect may have a lower structure than the search found, since two O atoms can then bond, and not every pair was tried. So the values that this is likeliest to change aren't given, and the others are for the structures that were found."]}, "run_times": {"this_property": ["Our DFT code, HSE06 single point with band energies (19 atoms, 54 k-points, bands at 2 k-points): 71 s on 16 vCPUs (AMD EPYC).", "Our DFT code, r²SCAN single point with band energies, 2 runs (19 atoms, 100 k-points): 13 s (bands at 4 k-points) and 17 s (bands at 14 k-points) on 4 vCPUs.", "Our DFT code, r²SCAN DFPT Γ-point phonons, permittivity and Born charges with their ground state (19 atoms, 81 k-points, further k-points of its own for the field's response): 58 s on 16 vCPUs (AMD EPYC).", "pydefect, finite-size charge corrections, 26 runs: 2 to 5 s each on 4 vCPUs (AMD EPYC), summing to 73 s.", "Our DFT code, r²SCAN single point, 6 runs (76 atoms, 1 k-point): from 26 s (charged cell) to 80 s (spin-polarised) on 4 vCPUs (Intel Xeon), summing to 4.9 min.", "Its runs, timed or not, include those on the perfect crystal, and any on an element, but not those behind its hull of competing phases."]}}